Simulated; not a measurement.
{"formula": "Ca2TaWO6", "space_group": "R3", "property": "electric field gradients and quadrupole couplings", "method": {"name": "r²SCAN+U (U = 3 eV on W)", "program": "dft", "known_error": "In our tests on 74 crystals, none a known magnet or with a U, 83 quadrupole couplings lay typically 10% from the measured ones, but small ones can be far off, and in four salts with nearly degenerate d orbitals Fe's Mössbauer splittings were mostly 1.6 to 3 times too large."}, "notes": ["The gradients are for atoms at rest. Vzz is the tensor's principal value of largest size. A coupling is the size of eQVzz/h, for the isotope's tabulated quadrupole moment Q (Stone, IAEA, INDC(NDS)-0833, 2021). A site's number counts its element's sites in the structure's order.", "Spin–orbit coupling is left out, which can move the gradients at and beside Ta and W. In our tests it moved some heavy elements' by next to nothing, and Bi's in Bi₂Se₃ by over half.", "We haven't compared a gradient at W with measurement, so the known error doesn't cover it.", "The gradients are those of the magnetic state, whose order, uneven filling of the orbitals or slight distortion can give a site a gradient or an asymmetry that the structure's symmetry forbids. Where it makes a site's atoms differ, the largest is given. An NQR line leaves out the hyperfine field of that order, which would split it.", "The remaining notes are on the crystal's structure and ground state.", "The gap in r²SCAN+U may be too narrow, but a U on Mo or W can also open a gap in a crystal that is really a metal.", "The magnetic orders were compared without spin–orbit coupling, which is strong on W, and can change which is lowest.", "r²SCAN+U can choose the wrong magnetic order, or give one to a crystal that really has none."], "caution": "The crystal's structure or ground state is in some doubt; see the notes after the results.", "structure": {"cell": {"a": 5.61, "c": 13.734}, "sites": [["Ca", "3a", 0, 0, 0], ["Ca", "3a", 0, 0, 0.4978], ["Ta", "3a", 0, 0, 0.2313], ["W", "3a", 0, 0, 0.7311], ["O", "9b", 0.0062, 0.4143, 0.9744], ["O", "9b", 0.0861, 0.7305, 0.8102]], "relaxed_in": "r²SCAN+U (U = 3 eV on W)", "starting_structure": "a calculated one from the Alexandria database"}, "values": {"sites": {"Ca1": {"Vzz_1e21_V_per_m2": 3.04, "asymmetry": 0.0, "isotope": "43Ca", "quadrupole_coupling_size_MHz": 3.0, "highest_NQR_line_MHz": 0.642}, "Ca2": {"Vzz_1e21_V_per_m2": 4.04, "asymmetry": 0.0, "isotope": "43Ca", "quadrupole_coupling_size_MHz": 3.98, "highest_NQR_line_MHz": 0.854}, "Ta": {"Vzz_1e21_V_per_m2": 2.88, "asymmetry": 0.0, "isotope": "181Ta", "quadrupole_coupling_size_MHz": 221, "highest_NQR_line_MHz": 47.4}, "W": {"Vzz_1e21_V_per_m2": 4.5, "asymmetry": 0.0}, "O1": {"Vzz_1e21_V_per_m2": 2.83, "asymmetry": 0.57, "Vzz_axis": "towards a neighbouring W", "isotope": "17O", "quadrupole_coupling_size_MHz": 1.75, "highest_NQR_line_MHz": 0.498}, "O2": {"Vzz_1e21_V_per_m2": 3.56, "asymmetry": 0.42, "Vzz_axis": "towards a neighbouring W", "isotope": "17O", "quadrupole_coupling_size_MHz": 2.2, "highest_NQR_line_MHz": 0.64}}}, "ground_state": {"method": "r²SCAN+U", "program": "dft", "energy_above_hull_meV_per_atom": 92, "magnetic_order": "antiferromagnetic"}, "notes_on_the_results": {"notes": ["By Löwdin's projections, O1's p orbital along the axis of Vzz holds 1.62 electrons, and the two across it 1.70 each on average; O2's p orbital along the axis of Vzz holds 1.62 electrons, and the two across it 1.71 each on average. These counts move charge from anions to cations, so they compare only between sites with like neighbours, and to about 0.03 electron. In our tests an imbalance of under 0.2 electron followed the gradient poorly.", "The remaining notes are on the crystal's structure and ground state.", "Another structure of this formula, one from the Materials Project in space group P2_1/c, lies 26 meV per atom below the crystal.", "The lowest calculated mixture of competing phases rests on the fitted energy of W, with which that metal's compounds are usually off by 0.1 eV for each of its atoms, and seldom by over 0.3. Alloys and other metal-rich compounds of W are left out in r²SCAN+U, and one of them might lower the mixture."]}, "run_times": {"this_property": ["r²SCAN+U single point with electric field gradients (20 atoms, 196 k-points, spin-polarised): 28 s on 16 vCPUs (AMD EPYC).", "r²SCAN+U single point (20 atoms, 196 k-points, spin-polarised): 30 s on 16 vCPUs (AMD EPYC).", "Together these used 15 vCPU-minutes."]}}